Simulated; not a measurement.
{"formula": "Na3MoO4Cl", "space_group": "P4/nmm", "property": "an insulator's gap by self-consistent GW, with excitons in the screening", "method": {"name": "QSGW with the vertex, starting from the crystal as relaxed in r²SCAN", "program": "VASP 6.6.1; our DFT code", "as_run": ["QSGW with the vertex, by VASP on top of our DFT code's G₀W₀, on the structure that r²SCAN relaxed in our DFT code, without spin–orbit coupling or phonons. Starting from HSE06, the levels and orbitals are iterated in both G and the screening, first plainly and then with the attraction between electrons and holes in the screening."], "by_quantity": ["band gap, least direct gap: QSGW with the vertex"], "in_general": "Quasiparticle self-consistent GW, with a vertex that adds the attraction between electrons and holes to its screening, and so removes most of plain QSGW's excess. A like method missed measured gaps by 0.3 eV on average over 101 crystals (Großmann and colleagues, 2025). Spin–orbit coupling and phonons, which both narrow gaps, are left out. Our DFT code calculates the first step and VASP the further cycles. Our own scripts extrapolate the first step in plane waves and k-points, add the cycles' change, corrected for their coarse mesh, and interpolate onto denser bands.", "caveats": ["The vertex's step is from 4 k-points, with 58 filled bands and 43 empty ones. The numerical error is about ±0.38 eV, its largest part from the vertex's bands and cycles."]}, "notes": ["QSGW with the vertex, by VASP on top of our DFT code's G₀W₀, on the structure that r²SCAN relaxed in our DFT code, without spin–orbit coupling or phonons. Starting from HSE06, the levels and orbitals are iterated in both G and the screening, first plainly and then with the attraction between electrons and holes in the screening.", "The attraction between electrons and holes makes the electrons screen more strongly, and that is what narrows the gap."], "structure": {"origin_choice": 2, "cell": {"a": 7.456, "c": 5.304}, "sites": [["Na", "2c", 0.25, 0.25, 0.3566], ["Na", "4d", 0, 0, 0], ["Mo", "2b", 0.75, 0.25, 0.5], ["O", "8i", 0.25, 0.5602, 0.299], ["Cl", "2c", 0.25, 0.25, 0.8415]], "relaxed_in": "r²SCAN", "starting_structure": "a measured one from the Crystallography Open Database"}, "values": {"band_gap_by_QSGW_with_the_vertex_in_eV": 8.21, "least_direct_gap_by_QSGW_with_the_vertex_in_eV": 8.23}, "notes_on_the_results": {"notes": ["Band gap by QSGW with the vertex: 8.21 eV, indirect, from A to Γ. The least direct gap is 8.23 eV, at Γ. Other k-points, in another valley or along a flat band, lie so near an edge in energy that whether the gap is direct is too close to tell. Taken at face value, the valence band is about as high at Z as at A.", "Between the two edge states HSE06 gives a gap of 5.96 eV, one step of GW from it gives 7.86, QSGW gives 8.80 and QSGW with the vertex gives 8.21."], "on_the_method": {"uncertainty_of_the_calculation": {"band gap": "0.38 eV"}}}, "run_times": {"this_calculation": ["Our DFT code, G₀W₀@HSE06 quasiparticle energies with their ground state (18 atoms, 8 k-points, 742 bands, 100 eV screening cutoff): 64 s on 4 vCPUs (AMD EPYC).", "Our DFT code, G₀W₀@HSE06 quasiparticle energies with their ground state (18 atoms, 16 k-points, 742 bands, 100 eV screening cutoff): 60 s on 16 vCPUs (AMD EPYC).", "Our DFT code, G₀W₀@r²SCAN quasiparticle energies with their ground state, 3 runs (18 atoms, 2 k-points): from 10 s (742 bands, 100 eV screening cutoff) to 37 s (1,491 bands, 165 eV screening cutoff) on 4 vCPUs (AMD EPYC), summing to 66 s.", "Our DFT code, G₀W₀@r²SCAN quasiparticle energies with their ground state (18 atoms, 2 k-points, 2,879 bands, 260 eV screening cutoff): 48 s on 16 vCPUs (Intel Xeon).", "Our DFT code, r²SCAN single point with band energies (18 atoms, 45 k-points, bands at 2 k-points): 6 s on 4 vCPUs (AMD EPYC)."]}}